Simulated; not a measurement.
{"formula": "C14H14CdN4S2", "space_group": "P2_1/c", "property": "Bader charges", "method": {"name": "r²SCAN+rVV10, with Bader's analysis of the density", "program": "our DFT code", "known_error": "In our tests on over 100 crystals, our DFT code's and VASP's mean charges of an element differed by 0.01 e in the median, and by about 0.3 e at most, in perchlorates, where our DFT code's match a calculation with all the electrons."}, "notes": ["Sites are numbered by element in the order of the structure's list, and are given only where an element's atoms differ by 0.05 e or more.", "A Bader charge is not an oxidation state: in a salt it's usually smaller, and in an alloy it also counts how the atoms share the space.", "Our own script averages the atoms' charges, and gives any maximum of the density on a bond between two like atoms of a non-metal or metalloid to those atoms.", "The remaining notes are on the crystal's structure and ground state.", "The gap in r²SCAN+rVV10 is typically 20 to 30% too narrow, by our tests."], "values": {"mean_charges_e": {"Cd": 1.25, "C": 0.1, "N": -1.3, "H": 0.16, "S": 0.13}, "charges_of_unlike_sites_e": {"C1": 0.57, "C2": -0.03, "C3": 0.35, "C4": -0.05, "C5": -0.02, "C6": -0.05, "C7": -0.04, "N1": -1.4, "N2": -1.2, "H1": 0.43, "H2": 0.07, "H3": 0.42, "H4": 0.05, "H5": 0.04, "H6": 0.06, "H7": 0.04}, "mean_basin_volumes_Å3": {"Cd": 15.3, "C": 11.4, "N": 16.7, "H": 6.2, "S": 29.9}}, "structure": {"cell": {"a": 10.998, "b": 5.756, "c": 12.876, "beta": 101.73}, "sites": [["Cd", "2a", 0, 0, 0], ["C", "4e", 0.0886, -0.0054, 0.4031], ["C", "4e", 0.2656, 0.239, 0.7148], ["C", "4e", 0.2717, 0.0914, 0.1386], ["C", "4e", 0.347, 0.0518, 0.7261], ["C", "4e", 0.3583, 0.1115, 0.0737], ["C", "4e", 0.434, 0.0307, 0.6617], ["C", "4e", 0.4389, 0.2004, 0.5856], ["N", "4e", 0.0862, 0.1782, 0.4417], ["N", "4e", 0.1849, 0.5933, 0.6226], ["H", "4e", 0.156, 0.6376, 0.6905], ["H", "4e", 0.1977, 0.2541, 0.765], ["H", "4e", 0.2196, 0.7381, 0.5941], ["H", "4e", 0.3428, 0.5784, 0.2862], ["H", "4e", 0.3606, -0.0188, 0.0132], ["H", "4e", 0.4978, 0.6148, 0.172], ["H", "4e", 0.5063, 0.1866, 0.5351], ["S", "4e", 0.0949, 0.7378, 0.3501]], "relaxed_in": "r²SCAN+rVV10", "starting_structure": "a measured one from the Crystallography Open Database"}, "ground_state": {"method": "r²SCAN+rVV10", "program": "our DFT code", "energy_above_hull_meV_per_atom": 196, "magnetic_order": "none"}, "notes_on_the_results": {"notes": ["The basins leave out 3% of the cell, where the density is under 0.001 electrons per bohr³.", "The remaining notes are on the crystal's structure and ground state.", "Its volume ends 5% smaller than in the measured structure from which it began. The calculation leaves out thermal and zero-point expansion."]}, "run_times": {"this_property": ["Our DFT code, r²SCAN+rVV10 single point with Bader charges (70 atoms, 60 k-points): 39 s on 16 vCPUs (AMD EPYC)."]}}